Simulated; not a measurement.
{"formula": "ZrGaSi", "space_group": "Cmcm", "property": "relaxed structure and formation energy", "method": {"name": "r²SCAN", "program": "dft", "known_error": "On alloys and other crystals with few anions or none in our tests, it missed measured formation enthalpies by 0.05 eV per atom and volumes by 1.5% on average. Its competing phases and elements may have used any of our builds. Put on one zero, their energies agreed within 0.13 meV per atom in nine of ten, but about one magnetic run in fifty ended in another state."}, "notes": ["A learned potential took the relaxation's first steps, and DFT finished it. No distortion of lower symmetry was looked for, except any that an order of spins or orbitals brings, so the crystal may be unstable against one.", "The hull is built from a list of measured and predicted phases of these elements, in the same method. Most of those were relaxed by a learned potential and then loosely by DFT, which in a few left the potential's cell as it was.", "In our tests the cohesive energies of 22 transition metals missed by 0.4 eV per atom on average, and a compound carries its elements' errors in proportion.", "The states at the Fermi level are averaged over about 0.1 eV.", "The formation energy is relative to ω-Zr (lower in r²SCAN than its usual form), α-Ga and diamond Si.", "Our list of phases has no other structure of this formula, so none was compared."], "structure": {"cell": {"a": 3.815, "b": 14.714, "c": 3.729}, "sites": [["Zr", "4c", 0, 0.0954, 0.25], ["Ga", "4c", 0, 0.7512, 0.25], ["Si", "4c", 0, 0.443, 0.25]], "relaxed_in": "r²SCAN", "before_relaxation": {"source": "a calculated one from the Alexandria database", "space_group": "Cmcm", "cell": {"a": 3.82, "b": 14.749, "c": 3.763}, "sites": [["Zr", "4c", 0, 0.095, 0.25], ["Ga", "4c", 0, 0.7514, 0.25], ["Si", "4c", 0, 0.4419, 0.25]]}}, "values": {"formation_energy_eV_per_atom": -0.617, "energy_above_hull_meV_per_atom": 51, "cohesive_energy_eV_per_atom": 5.02, "band_gap_eV": 0.0, "states_at_fermi_level_per_eV_per_atom": 0.41, "unenhanced_sommerfeld_coefficient_mJ_per_K2_per_mol_of_atoms": 0.95, "density_g_per_cm3": 6.0, "volume_Å3_per_atom": 17.44, "magnetic_order": "none", "dimensions_of_bonding": 3, "is_polar": false, "nearest_neighbours_Å": {"Si–Si": 2.51, "Ga–Ga": 2.67, "Zr–Si": 2.73}, "neighbours": {"Zr": "6 Si (4 at 2.73 and 2 at 2.94 Å), 4 Ga (2 at 2.93 and 2 at 2.98 Å) and 2 Zr at 3.37 Å", "Ga": "4 Ga at 2.67 Å and 4 Zr (2 at 2.93 and 2 at 2.98 Å)", "Si": "2 Si at 2.51 Å and 6 Zr (4 at 2.73 and 2 at 2.94 Å)"}, "shortest_distances_of_other_pairs_Å": {"Ga–Si": 3.41}, "lowest_mixture_of_other_formulas": [{"formula": "ZrGa3", "space_group": "I4/mmm", "share_of_atoms": 0.444, "formation_energy_eV_per_atom": -0.521, "structure_is_from": "the Materials Project"}, {"formula": "ZrSi2", "space_group": "Cmcm", "share_of_atoms": 0.333, "formation_energy_eV_per_atom": -0.658, "structure_is_from": "the Materials Project"}, {"formula": "ZrSi", "space_group": "Cmcm", "share_of_atoms": 0.222, "formation_energy_eV_per_atom": -0.98, "structure_is_from": "the Materials Project"}], "energy_above_that_mixture_meV_per_atom": 51}, "notes_on_the_results": {"notes": ["No lower state came from starting with parallel or opposed spins."]}, "run_times": {"relaxation_and_ground_state": ["The learned potential PET-MAD, first guess at the structure, which DFT may not use (6 atoms): 16 s on 4 vCPUs (AMD EPYC).", "r²SCAN single point, 9 runs (6 atoms): from 6 s (384 k-points, light settings) to 15 s (880 k-points) on 4 vCPUs (AMD EPYC), summing to 86 s.", "r²SCAN single point, 4 runs (12 atoms, spin-polarised, light settings): from 5 s (168 k-points) to 8 s (192 k-points) on 16 vCPUs (AMD EPYC), summing to 27 s.", "r²SCAN relaxation (6 atoms, 384 k-points, 6 steps): 16 s on 4 vCPUs (AMD EPYC).", "r²SCAN relaxation (6 atoms, 880 k-points, 6 steps): 16 s on 16 vCPUs (AMD EPYC).", "r²SCAN single point with band energies (6 atoms, 448 k-points, bands at 351 k-points): 7 s on 16 vCPUs (AMD EPYC).", "Together these used 21 vCPU-minutes."]}}